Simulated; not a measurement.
{"formula": "Ag2PbCuBr6", "space_group": "P1", "property": "relaxed structure and formation energy", "method": {"name": "r²SCAN+U+rVV10 (U = 3 eV on Cu)", "program": "dft", "known_error": "On oxides, oxysalts and halides of mono- and divalent Cu in our tests, each left out of the fit of its elements' energies, it missed measured formation enthalpies by 0.02 eV per atom on average. Its competing phases and elements may have used any of our builds. Put on one zero, their energies agreed within 0.13 meV per atom in nine of ten, but about one magnetic run in fifty ended in another state."}, "notes": ["The values with spin–orbit coupling rest on a further run, with no atom moved and the spins started along c. All the others leave it out. In our tests on four compounds of Pb, formation energies lay 0.12 eV per atom below measured enthalpies on average without the coupling, and 0.03 below with it.", "The hull is built from a list of measured and predicted phases of these elements, in the same method. Most of those were relaxed by a learned potential and then loosely by DFT, which in a few left the potential's cell as it was.", "The energies of the metals with a U, and of O₂, F₂ and Cl₂, each have a shift that is fitted to measured formation enthalpies.", "The states at the Fermi level are averaged over about 0.1 eV.", "A label such as Ag1 counts that element's sites, in the structure's order.", "Our list of phases has no other structure of this formula, so none was compared.", "r²SCAN+U+rVV10 can choose the wrong magnetic order, or give one to a crystal that really has none."], "caution": "Some of these results are doubtful; see the notes after them.", "structure": {"cell": {"a": 6.859, "b": 6.914, "c": 7.426, "alpha": 63.64, "beta": 89.77, "gamma": 63.72}, "sites": [["Ag", "1a", 0, 0, 0], ["Ag", "1a", 0.4991, -0.0016, 0.5328], ["Pb", "1a", 0.69, 0.6128, 0.082], ["Cu", "1a", 0.1789, 0.6225, 0.5662], ["Br", "1a", 0.1142, 0.4806, 0.3251], ["Br", "1a", 0.2558, 0.7849, 0.7857], ["Br", "1a", 0.3856, 0.8063, 0.3259], ["Br", "1a", 0.5838, 0.1444, 0.7907], ["Br", "1a", 0.7814, 0.0959, 0.2973], ["Br", "1a", 0.9484, 0.475, 0.7864]], "relaxed_in": "r²SCAN+U+rVV10 (U = 3 eV on Cu)", "before_relaxation": {"source": "a calculated one from the Alexandria database", "space_group": "P1", "cell": {"a": 6.949, "b": 7.217, "c": 7.463, "alpha": 63.69, "beta": 89.75, "gamma": 66.64}, "sites": [["Ag", "1a", 0, 0, 0], ["Ag", "1a", 0.4523, 0.032, 0.5112], ["Pb", "1a", 0.686, 0.5931, 0.0923], ["Cu", "1a", 0.1212, 0.6671, 0.5534], ["Br", "1a", 0.0937, 0.4753, 0.3478], ["Br", "1a", 0.25, 0.7842, 0.7885], ["Br", "1a", 0.3556, 0.8131, 0.321], ["Br", "1a", 0.6134, 0.0747, 0.8179], ["Br", "1a", 0.7713, 0.0773, 0.3078], ["Br", "1a", 0.9487, 0.4611, 0.8122]]}}, "values": {"formation_energy_eV_per_atom": -0.566, "energy_above_hull_meV_per_atom": 60, "band_gap_eV": 0.0, "states_at_fermi_level_per_eV_per_atom": 0.32, "unenhanced_sommerfeld_coefficient_mJ_per_K2_per_mol_of_atoms": 0.76, "density_g_per_cm3": 5.84, "volume_Å3_per_atom": 27.46, "magnetic_order": "ferromagnetic", "kind_of_order_is_decided_in_this_method": false, "net_moment_μB_per_formula_unit": 0.94, "formation_energy_with_spin_orbit_eV_per_atom": -0.537, "band_gap_with_spin_orbit_eV": 0.0, "states_at_fermi_level_with_spin_orbit_per_eV_per_atom": 0.33, "dimensions_of_bonding": 3, "is_polar": true, "nearest_neighbours_Å": {"Cu–Br": 2.48, "Ag–Br": 2.7, "Pb–Br": 2.94}, "neighbours": {"Ag1 and Ag2": "6 Br at 2.70 to 3.20 Å [AgBr₆ octahedron, uneven bonds, angles 72 to 101°]", "Pb": "6 Br at 2.94 to 3.12 Å [PbBr₆ octahedron, angles 82 to 99°]", "Cu": "6 Br (4 at 2.48 to 2.52 and 2 at 2.90 to 2.91 Å) [CuBr₆ octahedron, uneven bonds, angles 85 to 94°]", "Br1, Br2 and Br3": "1 Cu at 2.51 to 2.52 Å, 2 Ag at 2.73 to 3.03 Å and 1 Pb at 2.96 to 3.12 Å", "Br4 and Br5": "2 Ag at 2.70 to 2.82 Å, 1 Cu at 2.90 to 2.91 Å and 1 Pb at 2.94 to 3.05 Å", "Br6": "1 Cu at 2.48 Å, 2 Ag at 2.79 and 3.20 Å and 1 Pb at 3.03 Å"}, "shortest_distances_of_other_pairs_Å": {"Ag–Pb": 3.57, "Ag–Cu": 3.67}, "lowest_mixture_of_other_formulas": [{"formula": "AgBr", "space_group": "Fm-3m", "share_of_atoms": 0.4, "formation_energy_eV_per_atom": -0.436, "structure_is_from": "the Materials Project"}, {"formula": "CuBr2", "space_group": "C2/m", "share_of_atoms": 0.3, "formation_energy_eV_per_atom": -0.451, "structure_is_from": "the Materials Project"}, {"formula": "PbBr2", "space_group": "Pnma", "share_of_atoms": 0.3, "formation_energy_eV_per_atom": -1.055, "structure_is_from": "the Materials Project"}], "energy_above_that_mixture_meV_per_atom": 60}, "notes_on_the_results": {"notes": ["DFT reaches this structure both by itself and after a learned potential has taken the relaxation's first steps. No distortion of lower symmetry was looked for, except any that an order of spins or orbitals brings, so the crystal may be unstable against one.", "Through its 6 Br, Ag1 shares a face with 1 Cu, edges with 3 Pb, and corners with 6 Ag (Ag–Br–Ag 120 to 142°) and 3 Cu. Through its 6 Br, Ag2 shares a face with 1 Pb, edges with 3 Cu, and corners with 6 Ag (Ag–Br–Ag 120 to 142°) and 3 Pb. Through its 6 Br, Pb shares a face with 1 Ag, edges with 3 Ag, and corners with 3 Ag and 6 Cu. Through its 6 Br, Cu shares a face with 1 Ag, edges with 3 Ag, and corners with 3 Ag and 6 Pb.", "The formation energy is relative to fcc Ag, fcc Pb, Cu's fitted energy and solid Br₂.", "The magnetic order is undecided, since the lowest states are too close to rank with confidence.", "Occupations of the d shells' natural orbitals, out of 1 for each spin, with U = 3 eV on Cu: Cu, majority 1.00 × 3, 0.99 × 2 and minority 1.00 × 3, 0.99, 0.69.", "The electrons with a U may settle in several states, and this is the lowest that a search found in this cell.", "The crystal comes out as a metal with its U, which suits insulators: a U favours moments, and an order of charges or orbitals that would open a gap can be missed."]}, "run_times": {"relaxation_and_ground_state": ["The learned potential PET-MAD, first guess at the structure, which DFT may not use (10 atoms): 16 s on 4 vCPUs (AMD EPYC).", "r²SCAN+U+rVV10 single point, 27 runs: from 5 s (10 atoms, 36 k-points, spin-polarised) to 2.2 min (20 atoms, 196 k-points, spin-polarised) on 16 vCPUs, summing to 14 min.", "r²SCAN+U+rVV10 single point, 2 runs (10 atoms, 3×3×3 k-mesh, spin-polarised, light settings): 25 to 32 s each on 4 vCPUs (Intel Xeon).", "r²SCAN+U+rVV10 search for the lowest filling of the orbitals, 3 runs (10 atoms, spin-polarised, light settings): from 37 s to 48 s (both of those: 12 k-points) on 4 vCPUs (Intel Xeon), summing to 2.2 min.", "r²SCAN+U+rVV10 relaxation, 3 runs (10 atoms, spin-polarised): from 16 s (60 k-points, 2 steps) to 48 s (150 k-points, 6 steps) on 16 vCPUs (Intel Xeon), summing to 1.8 min.", "r²SCAN+U+rVV10 single point with band energies, 3 runs (10 atoms, 392 k-points, spin-polarised): from 1.8 min (bands at 15 k-points) to 2.4 min (bands at 454 k-points) on 16 vCPUs (Intel Xeon), summing to 6.2 min.", "r²SCAN+U+rVV10 single point with density of states (10 atoms, 80 k-points, 640-point k-mesh for the density of states, spin-polarised): 47 s on 16 vCPUs (Intel Xeon).", "r²SCAN+U+rVV10+SOC single point with density of states (10 atoms, 80 k-points, 640-point k-mesh for the density of states): 2.6 min on 16 vCPUs (Intel Xeon).", "Together these used 6.9 vCPU-hours."]}}